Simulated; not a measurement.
{"formula": "BaB2S4", "space_group": "Cc", "property": "Bader charges", "method": {"name": "r²SCAN, with Bader's analysis of the density", "program": "our DFT code", "known_error": "In our tests on over 100 crystals, our DFT code's and VASP's mean charges of an element differed by 0.01 e in the median, and by about 0.3 e at most, in perchlorates, where our DFT code's match a calculation with all the electrons."}, "notes": ["Sites are numbered by element in the order of the structure's list, and are given only where an element's atoms differ by 0.05 e or more.", "A Bader charge is not an oxidation state: in a salt it's usually smaller, and in an alloy it also counts how the atoms share the space.", "Our own script averages the atoms' charges, and gives any maximum of the density on a bond between two like atoms of a non-metal or metalloid to those atoms.", "The remaining notes are on the crystal's structure and ground state.", "The gap in r²SCAN is typically 20 to 30% too narrow, by our tests."], "structure": {"cell": {"a": 6.742, "b": 15.815, "c": 6.06, "beta": 110.28}, "sites": [["Ba", "4a", 0, 0.154, 0], ["B", "4a", 0.0717, 0.481, 0.9011], ["B", "4a", 0.3121, 0.1331, 0.5867], ["S", "4a", 0.1201, 0.2154, 0.537], ["S", "4a", 0.2487, 0.4876, 0.7144], ["S", "4a", 0.3169, 0.0498, 0.7939], ["S", "4a", 0.4776, 0.1351, 0.4041]], "relaxed_in": "r²SCAN", "starting_structure": "a measured one from the Crystallography Open Database"}, "values": {"mean_charges_e": {"Ba": 1.56, "B": 1.7, "S": -1.24}, "charges_of_unlike_sites_e": {"B1": 1.64, "B2": 1.76, "S1": -1.29, "S2": -1.19, "S3": -1.23, "S4": -1.25}, "mean_basin_volumes_Å3": {"Ba": 27.9, "B": 3.9, "S": 28.9}}, "ground_state": {"method": "r²SCAN", "program": "our DFT code", "energy_above_hull_meV_per_atom": 0, "magnetic_order": "none"}, "run_times": {"this_property": ["Our DFT code, r²SCAN single point with Bader charges (14 atoms, 120 k-points): 19 s on 4 vCPUs (AMD EPYC)."]}}